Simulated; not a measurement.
{"formula": "Sc4SeS5", "space_group": "C2/m", "property": "point defect", "of": {"defect": "Co on Sc's site", "site": ["Sc", "4i", 0.1809, 0, 0.1175]}, "method": {"name": "r²SCAN supercell at one k-point, searched from several starting structures in PBEsol, corrected for its size, and set against HSE06's band edges", "program": "VASP 6.6.1, with our DFT code for the band edges and the permittivity, and pydefect 0.10.1 for the correction", "known_error": "Twenty-nine levels of Ti to Cu, nearly all in tetrahedral semiconductors, were 0.2 eV from measured ones on average, but both in gaps of over 3.5 eV were 0.8 too high; formation energies were 0.5 eV off for Schottky and Frenkel pairs, nearly all in halides, and a like calculation of neutral oxygen vacancies was 0.8 eV off."}, "caution": "Some of these results are doubtful; see the notes after them.", "values": {"host_band_gap_eV": 0.99, "stable_charges": [1, 0], "transition_levels": [{"charges": "+1/0", "above_valence_band_eV": 0.28, "below_conduction_band_eV": 0.71}], "formation_energy_with_fermi_level_at_valence_band_top_eV": {"+4": 1.81, "+3": 1.45, "+2": 1.03, "+1": 1.03, "0": 1.31}, "formation_energy_with_fermi_level_in_mid_gap_eV": 1.31, "growth_for_these_energies": {"favours_the_defect": "most", "chemical_potentials_from_elements_at_0_K_eV": {"Co": -0.36, "Sc": -4.44}, "in_equilibrium_with": ["the phases into which the crystal would decompose, in its place", "solid Sc₂Se₃ from the Materials Project", "solid Co₃Se₄ from the Materials Project", "solid CoSe₂ from the Materials Project"]}, "capture_of_a_carrier": {"charge_before": 1, "captures": "electron", "zero_phonon_line_eV": 0.71, "relaxation_energy_eV": 0.66, "mean_phonon_energy_meV": 27, "huang_rhys_factor": 24.4, "classical_barrier_to_nonradiative_capture_eV": 0.0, "emission_peak_if_radiative_eV": null, "emission_width_at_300_K_eV": null}}, "structure": {"cell": {"a": 16.132, "b": 3.732, "c": 7.65, "beta": 105.49}, "sites": [["Sc", "4i", 0.1809, 0, 0.1175], ["Sc", "4i", 0.495, 0, 0.7297], ["Se", "2a", 0, 0, 0], ["S", "2c", 0, 0, 0.5], ["S", "4i", 0.3386, 0, 0.1343], ["S", "4i", 0.3379, 0, 0.674]], "relaxed_in": "r²SCAN", "starting_structure": "a calculated one from the Alexandria database"}, "ground_state": {"method": "r²SCAN", "program": "our DFT code", "energy_above_hull_meV_per_atom": 95, "magnetic_order": "none"}, "notes_on_the_results": {"notes": ["Charges from +4 to −2 were calculated, in a supercell of 50 atoms whose images lie 9.8 Å apart. There, at one mean-value k-point, away from Γ, VASP relaxed 37 defect structures with PBEsol, and then, with r²SCAN, the best at each charge that the defect held. A relaxation stops, often at its first step in the second functional, once it is predicted to gain under 4 meV more in the first or 8 meV in the second, and that gain is counted. One that runs out of steps may have up to 50 meV left. The size correction (after Kumagai and Oba) uses a static permittivity of 14 to 21 by axis, from our DFT code's perturbation theory with r²SCAN. That functional gives this crystal a direct gap of only 0.44 eV, so the permittivity is a rough one, from a coarse k-mesh that avoids the points of high symmetry. Of two sites it is on the one that is lowest at a charge of 0, by 0.43 eV in PBEsol. Its other charges were started only there, and on another site its levels may differ.", "Aligned by the mean electrostatic potential, HSE06's valence-band top lies 0.28 eV below r²SCAN's, and its conduction-band bottom 0.27 eV above r²SCAN's, whose gap is 0.45 eV with the supercell's settings. Unless it is said below, a deep level stays put while those edges move, so its depth changes by that edge's shift.", "At a charge of 0, with two unpaired electrons and 88% of the atoms' spin on one Co, it has 5 S at 2.29 to 2.45 Å and 1 Se at 2.93 Å, where Sc had 5 S at 2.51 to 2.64 Å and 1 Se at 2.82 Å. At a charge of +1, with one unpaired electron and 80% of the atoms' spin on one Co, it has 5 S at 2.26 to 2.42 Å and 1 Se at 2.45 Å, where Sc had 5 S at 2.51 to 2.64 Å and 1 Se at 2.82 Å.", "These energies put the crystal 95 meV per atom above its competing phases of other formulas, so it is taken as level with them, which narrows the chemical potentials' range or fixes them.", "At a charge of +1 the defect can capture an electron from the conduction-band bottom, which frees 0.71 eV. The atoms then move, by 3.7 amu^½ Å in mass-weighted distance, and give 0.66 eV to phonons, so the emission peaks at 0.04 eV. Of that relaxation, 0.14 eV is the correction for the cell's size, mostly for the ions' polarisation beyond it. The motion and its forces are only those within the cell. By the forces that set off that motion, the phonons' mean energy is 27 meV, and so the Huang–Rhys factor is 24. That makes the band 0.32 eV wide at half its height in the cold, and 0.46 eV at 300 K. The two states' parabolas cross 0.00 eV up, which is the classical barrier to capture without light. Any error in HSE06's gap passes into these energies. Stiff modes rule the phonons' mean energy, so the Huang–Rhys factor is a lower bound. This isn't the light of a transition within Co's own d or f shells, which wasn't calculated. By these energies so much of what the capture frees goes to phonons that it would hardly give light, so its peak and width are only for information. In our tests in GaN, this method's emission peaks were 0.15 to 0.9 eV too low.", "Where Co has a partly filled d or f shell, its levels are less sure, since r²SCAN misplaces such a shell. The spin isn't settled, since with three unpaired electrons the charge of +1 lies only about 0.04 eV higher than with one; and with no unpaired electrons the charge of 0 lies only about 0.11 eV higher than with two.", "No growth is in equilibrium with so unstable a crystal. Its own atoms' chemical potentials are on average 0.10 eV higher than those that are used, and one element's may be many times that, which would shift the formation energies, but not the levels.", "At a charge of +3, where it isn't stable, the last carriers may be the band's own, which only so small a cell holds near the defect. An electron that might trap itself beside it wasn't sought. Only the nearest neighbours are listed, so longer bonds may be left out.", "The remaining notes are on the crystal's structure and ground state.", "In r²SCAN, a gap as narrow as this crystal's is often half the real one, or less."]}, "run_times": {"this_property": ["Our DFT code, r²SCAN single point (10 atoms, 36 k-points): 7 s on 4 vCPUs (AMD EPYC).", "Our DFT code, HSE06 single point with band energies (10 atoms, 80 k-points, bands at 2 k-points): 2.3 min on 16 vCPUs (AMD EPYC).", "Our DFT code, r²SCAN single point with band energies (10 atoms, 96 k-points, bands at 4 k-points): 12 s on 4 vCPUs (AMD EPYC).", "Our DFT code, r²SCAN DFPT permittivity and Born charges with their ground state (10 atoms, 36 k-points): 82 s on 16 vCPUs (AMD EPYC).", "Our DFT code, r²SCAN DFPT Γ-point phonons with their ground state (10 atoms, 36 k-points): 5.0 min on 16 vCPUs (AMD EPYC).", "pydefect, finite-size charge corrections, 42 runs: 2 to 3 s each on 4 vCPUs, summing to 90 s.", "Its runs, timed or not, include those on the perfect crystal, and any on an element, but not those behind its hull of competing phases."]}}